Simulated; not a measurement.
{"formula": "LiU2PuS4", "space_group": "P2/m", "property": "band gap", "method": {"name": "HSE06, without phonons or spin–orbit coupling", "program": "dft", "known_error": "In our tests HSE06 left no gap in two magnets that are measured to have one of about 1 eV or more."}, "notes": ["The calculation keeps the crystal's symmetry, so it could miss a gap that needs orbitals or charges to order, or atoms to pair.", "The remaining notes are on the crystal's structure and ground state.", "A partly filled 5f shell has several states in r²SCAN, and a calculation can end in one that is up to 0.1 eV per atom above the lowest, with another gap and another ranking of the magnetic orders. In our tests, r²SCAN's volumes for metals with moments on uranium, plutonium or americium ran from 6% too small to 15% too large.", "The ground state's moments on uranium and plutonium are the spins alone, without the orbital moments that spin–orbit coupling brings. The real moments on uranium and plutonium, and their order, may be quite different, and in many such metals they vanish.", "r²SCAN can give a metal moments that are too large, or that the real one lacks, and can choose the wrong order."], "caution": "The crystal's structure or ground state is in some doubt; see the notes after the results.", "values": {"band_gap_eV": 0.0}, "structure": {"cell": {"a": 6.811, "b": 3.897, "c": 6.945, "beta": 109.21}, "sites": [["Li", "1a", 0, 0, 0], ["U", "1f", 0, 0.5, 0.5], ["U", "1g", 0.5, 0, 0.5], ["Pu", "1e", 0.5, 0.5, 0], ["S", "2m", 0.245, 0, 0.7559], ["S", "2n", 0.2417, 0.5, 0.2427]], "relaxed_in": "r²SCAN", "starting_structure": "a calculated one from the Alexandria database"}, "ground_state": {"method": "r²SCAN", "program": "dft", "energy_above_hull_meV_per_atom": 38, "band_gap_eV": 0.0, "band_gap_with_spin_orbit_eV": 0.0, "magnetic_order": "antiferromagnetic"}, "notes_on_the_results": {"notes": ["The remaining notes are on the crystal's structure and ground state.", "In its magnetic order, a distortion shifts atoms by up to 0.02 Å, which is averaged out in the structure that is given.", "DFT can miss strong correlation in the 5f bands of uranium and plutonium, so the real states at the Fermi level may be quite different.", "Spin–orbit coupling takes the ground state's density of states at the Fermi level from 0.40 to 0.72 per eV per atom. So large a change may come from a sharp peak, and is then unreliable."]}, "run_times": {"this_property": ["HSE06 single point with band energies (16 atoms, 48 k-points, bands at 13 k-points, spin-polarised): 82 min on 16 vCPUs (Intel Xeon).", "HSE06 single point with band energies (16 atoms, 48 k-points, bands at 13 k-points, spin-polarised): 61 min on 32 vCPUs (Intel Xeon).", "PBEsol+U single point, 3 runs (16 atoms, 8 k-points, spin-polarised): 43 s to 3.8 min each on 4 vCPUs (Intel Xeon), summing to 5.4 min.", "PBEsol+U search for the lowest filling of the orbitals (16 atoms, 8 k-points, spin-polarised, light settings): 1.9 min on 4 vCPUs (Intel Xeon).", "HSE06 single point with band energies, with its SCF unconverged, 4 runs (16 atoms, 48 k-points, bands at 13 k-points, spin-polarised): 4.3 to 8.0 min each on 32 vCPUs (Intel Xeon), summing to 25 min.", "Together these used 68 vCPU-hours."]}}